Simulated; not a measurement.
{"formula": "AgBr2Cl5", "space_group": "P1", "property": "effective masses", "method": {"name": "r²SCAN+rVV10 without spin–orbit coupling or phonons, as the bare bands' conductivity masses, averaged over each edge's carriers at 300 K", "program": "The DFT code and BoltzTraP2 26.3.1", "known_error": "In our tests against HSE06 with spin–orbit coupling, r²SCAN's mean masses were 8% off for the electrons of 12 semiconductors and 13% off for the holes of nine, which were mostly too light."}, "notes": ["A carrier's mass is the harmonic mean over directions.", "The distance to the next band is the least at one k-point, among the states within 0.1 eV of the edge.", "Coordinates of k are in the reciprocal axes of the conventional cell.", "The remaining notes are on the crystal's structure and ground state.", "r²SCAN+rVV10 puts Cu's and Ag's filled d levels too high, so such a compound's gap is typically 1 to 2 eV too narrow, and can close."], "caution": "The crystal's structure or ground state is in some doubt; see the notes after the results.", "structure": {"cell": {"a": 5.528, "b": 7.176, "c": 6.4, "alpha": 65.78, "beta": 65.97, "gamma": 77.19}, "sites": [["Ag", "1a", 0, 0, 0], ["Br", "1a", 0.4576, 0.4989, 0.0847], ["Br", "1a", 0.9017, 0.0734, 0.5362], ["Cl", "1a", 0.0177, 0.6326, 0.252], ["Cl", "1a", 0.4087, 0.9398, 0.312], ["Cl", "1a", 0.4375, 0.7272, 0.6555], ["Cl", "1a", 0.4904, 0.1892, 0.7099], ["Cl", "1a", 0.9078, 0.3761, -0.0978]], "relaxed_in": "r²SCAN+rVV10", "starting_structure": "a calculated one from the Alexandria database"}, "values": {"electron_mass_mₑ": 0.93, "electron_masses_by_direction_mₑ": {"at 21° from the normal to the bc plane": 0.34, "at 20° from [01−1]": 3.7, "at 12° from [111]": 17}, "electron_mass_within_layers_mₑ": 0.74, "electron_density_of_states_mass_mₑ": 3.4, "effective_density_of_conduction_states_at_300_K_per_cm3": 1.6e+20, "conduction_bottom_at": "zone-boundary point k = (0.5, 0.5, 0)", "distance_to_the_next_conduction_band_eV": 0.28, "hole_mass_mₑ": 2.1, "hole_masses_by_direction_mₑ": {"at 4° from c": 1.3, "at 9° from [1−10]": 2.0, "at 9° from [11−1]": 6.2}, "hole_mass_within_layers_mₑ": 2.4, "hole_density_of_states_mass_mₑ": 3.5, "effective_density_of_valence_states_at_300_K_per_cm3": 1.7e+20, "valence_top_at": "near k = (0.32, −0.14, 0.51)", "distance_to_the_next_valence_band_eV": 0.46}, "ground_state": {"method": "r²SCAN+rVV10", "program": "dft", "energy_above_hull_meV_per_atom": 71, "magnetic_order": "none"}, "notes_on_the_results": {"notes": ["The remaining notes are on the crystal's structure and ground state.", "The crystal's relaxation moved far from the starting structure."]}, "run_times": {"this_property": ["r²SCAN+rVV10 single point with band energies, 5 runs (8 atoms, 48 k-points): from 9 s (bands at 141 k-points) to 29 s (bands at 320 k-points) on 16 vCPUs (Intel Xeon), summing to 95 s.", "r²SCAN+rVV10 single point with band energies (8 atoms, 48 k-points, bands at 1 k-point): 15 s on 4 vCPUs (Intel Xeon).", "BoltzTraP2, band interpolation and Boltzmann transport (8 atoms, 3 bands, 681 irreducible k-points): 12 s on 4 vCPUs (AMD EPYC).", "Together these used 27 vCPU-minutes."]}}